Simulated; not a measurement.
{"formula": "V6IrPd", "space_group": "Pm-3", "property": "plasma frequency and Fermi velocity", "method": {"name": "r²SCAN", "program": "The DFT code and BoltzTraP2 26.3.1", "known_error": "In our tests on 28 metals, its plasma frequencies missed the measured ones by 13% in the median and were mostly too high, most of all in the magnets Fe and FeSn, at 1.7 and 2.6 times the measured."}, "notes": ["BoltzTraP2 interpolated the bands from 680 irreducible k-points. The sums over the Fermi surface are at 300 K, without spin–orbit coupling. The plasma frequency is Drude's, unscreened. All electrons are taken to have one mean free path λ, which isn't calculated. Correlations that make electrons heavier are left out."], "structure": {"cell": {"a": 4.766}, "sites": [["V", "6f", 0.2478, 0, 0.5], ["Ir", "1a", 0, 0, 0], ["Pd", "1b", 0.5, 0.5, 0.5]], "relaxed_in": "r²SCAN", "starting_structure": "a calculated one from the Open Quantum Materials Database"}, "values": {"plasma_frequency_eV": 3.13, "rms_fermi_velocity_1e5_m_per_s": 2.11, "resistivity_times_mean_free_path_1e-16_ohm_m2": 12.3}, "ground_state": {"method": "r²SCAN", "program": "dft", "energy_above_hull_meV_per_atom": 14, "magnetic_order": "none"}, "notes_on_the_results": {"notes": ["On their own k-mesh, these sums have 1.14 states per eV and atom at the Fermi level."]}, "run_times": {"this_property": ["r²SCAN single point with band energies, 2 runs (8 atoms, 432 k-points): 11 s (bands at 48 k-points) and 17 s (bands at 121 k-points) on 4 vCPUs (AMD EPYC).", "r²SCAN single point with band energies, 5 runs (8 atoms, 432 k-points): from 9 s (bands at 292 k-points) to 12 s (bands at 320 k-points) on 16 vCPUs (AMD EPYC), summing to 52 s.", "BoltzTraP2, band interpolation and Boltzmann transport, 4 runs (8 atoms): from 4 s (6 bands, 48 irreducible k-points) to 8 s (7 bands, 680 irreducible k-points) on 4 vCPUs (AMD EPYC), summing to 22 s.", "Together these used 17 vCPU-minutes."]}}